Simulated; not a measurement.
{"formula": "KPbSb", "space_group": "P6_3mc", "property": "orbital make-up of the electronic states", "method": {"name": "r²SCAN+rVV10, with Löwdin's projections of the states", "program": "our DFT code", "known_error": "In our tests on 61 crystals, our DFT code and VASP agreed within 0.05 eV on a centre and 1 point on a share nine times in ten, but another choice of orbitals often changes a share by 10 to 60% of itself, and typically moves a centre by 0.1 eV, or by 0.3 for an early metal's d and 0.7 for a metal's p."}, "notes": ["Our DFT code projects the states on free atoms' orbitals, made orthogonal by Löwdin's method, and our own script averages over energy, so counts and shares are approximate.", "A shell's centre is the mean energy of the middle 80% of its filled states, over all its element's atoms, and its marks are the means around their 10% and 90% points. Its count includes its share of the bonds, so a formally empty shell has one too.", "Energies are from the valence-band top, and states are counted down to −17 eV. A shell may have gaps between its marks, so its centre is a mean and needn't be a level. Weight in a distant band can pull a mark far out, and the centre too.", "The shares of the highest filled and the lowest empty state are means over any states that are degenerate with them. Those within 0.3 eV can differ, since a flatter band nearby can outweigh that state.", "The rest of the states lies in shells that aren't named, such as most elements' outer s, or in no orbital, as between the atoms. Most metals' empty p shells aren't projected on, so their neighbours' counts and shares take in part of that weight.", "These states are calculated without spin–orbit coupling, which would split Pb 6p and Sb 5p, and could mix or swap the make-up of the band edges.", "The remaining notes are on the crystal's structure and ground state.", "The ground state's two gaps alone don't show whether spin–orbit coupling has inverted the bands.", "Without spin–orbit coupling, the gap in r²SCAN+rVV10 of a compound of Pb, Bi or Po can be far wider than the real one, as it is in PbTe and Bi₂Te₃.", "With spin–orbit coupling a gap in r²SCAN+rVV10 is usually too narrow, unless the bands are inverted, so it needn't be nearer the real one than the gap without."], "values": {"filled_shells": {"K 3p": {"electrons_per_atom": 6.0, "centre_eV": -15.12, "lower_mark_eV": -15.2, "upper_mark_eV": -15.1}, "Pb 6s": {"electrons_per_atom": 1.8, "centre_eV": -8.5, "lower_mark_eV": -10.6, "upper_mark_eV": -4.8}, "Pb 6p": {"electrons_per_atom": 2.5, "centre_eV": -2.43, "lower_mark_eV": null, "upper_mark_eV": -1.1}, "Sb 5s": {"electrons_per_atom": 1.7, "centre_eV": -8.9, "lower_mark_eV": -10.7, "upper_mark_eV": -6.2}, "Sb 5p": {"electrons_per_atom": 3.7, "centre_eV": -2.08, "lower_mark_eV": -5.3, "upper_mark_eV": -0.9}}, "shares_within_0.3_eV_of_the_valence_band_top_percent": {"Sb 5p": 65, "Pb 6p": 18, "Pb 6s": 9, "Sb 5s": 1, "the rest": 7}, "shares_within_0.3_eV_of_the_conduction_band_bottom_percent": {"Pb 6p": 41, "Sb 5p": 22, "Sb 5s": 9, "Pb 6s": 7, "the rest": 20}, "shares_of_the_highest_filled_state_percent": {"Sb 5p": 72, "Pb 6p": 12, "Pb 6s": 11, "the rest": 5}, "shares_of_the_lowest_empty_state_percent": {"Pb 6p": 40, "Sb 5p": 18, "Sb 5s": 9, "Pb 6s": 8, "the rest": 25}}, "structure": {"cell": {"a": 4.538, "c": 12.537}, "sites": [["K", "2b", "1/3", "2/3", 0], ["Pb", "2a", 0, 0, 0.2033], ["Sb", "2b", "1/3", "2/3", 0.319]], "relaxed_in": "r²SCAN+rVV10", "starting_structure": "a calculated one, made by putting other elements into a structure from the Materials Project or the Crystallography Open Database and relaxing it with the learned potential PET-OMat"}, "ground_state": {"method": "r²SCAN+rVV10", "program": "our DFT code", "energy_above_hull_meV_per_atom": 0, "magnetic_order": "none"}, "notes_on_the_results": {"notes": ["Part of Pb 6p lies far down, among the s bands, which pull its lower mark down to −7.3 eV, so that isn't given as a value.", "The highest energy at which K 3p holds most of the states is −15.07 eV, and the next band begins 3.80 eV above that."]}, "run_times": {"this_property": ["Our DFT code, r²SCAN+rVV10 single point with density of states (6 atoms, 192 k-points, 980-point k-mesh for the density of states): 25 s on 16 vCPUs (Intel Xeon)."]}}